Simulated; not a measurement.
{"formula": "RbRuCl6", "space_group": "R-3m", "property": "magnetic ground state among collinear orders", "method": {"name": "r²SCAN+rVV10", "program": "dft", "known_error": "On insulators without a U in our tests, it told rightly whether a magnet has a net moment or is an antiferromagnet in 124 of 135, missed measured ordered moments by 0.4 μB on average, and gave an order to 9 of 22 that really have none. Its competing phases and elements may have used any of our builds. Put on one zero, their energies agreed within 0.13 meV per atom in nine of ten, but about one magnetic run in fifty ended in another state."}, "notes": ["The moments are spins alone, and a site's is that within a sphere whose radius is about 0.4 of its atom's shortest bond. That holds only a third to three quarters of a 4d or 5d ion's spin.", "Without a U, the gap in r²SCAN+rVV10 of a compound with moments on an open d shell can be several times too narrow."], "caution": "Some of these results are doubtful; see the notes after them.", "structure": {"cell": {"a": 9.354, "c": 8.361}, "sites": [["Rb", "3a", 0, 0, 0], ["Ru", "3b", 0, 0, 0.5], ["Cl", "18h", 0.1158, 0.8842, 0.6598]], "relaxed_in": "r²SCAN+rVV10", "starting_structure": "a calculated one, made by putting other elements into a structure from the Materials Project or the Crystallography Open Database and relaxing it with the learned potential PET-OMat"}, "values": {"magnetic_order": "antiferromagnetic", "kind_of_order_is_decided_in_this_method": true, "net_moment_μB_per_formula_unit": 0.0, "site_moments_μB": {"Ru": [1.75, -1.75], "Cl": [0.09, -0.09]}, "list_of_orders": [{"order": "the ground state's order (spins opposed in all of the Ru–Ru pairs at 6.08 Å)", "energy_meV_per_magnetic_atom": -25}, {"order": "spins opposed in 2/3 of the Ru–Ru pairs at 6.08 Å", "energy_meV_per_magnetic_atom": -17.0}, {"order": "spins opposed in 1/3 of the Ru–Ru pairs at 6.08 Å", "energy_meV_per_magnetic_atom": -9.1}, {"order": "parallel spins", "energy_meV_per_magnetic_atom": 0}]}, "ground_state": {"method": "r²SCAN+rVV10", "program": "dft", "energy_above_hull_meV_per_atom": 25}, "notes_on_the_results": {"notes": ["By their coarse meshes of k-points, the list's energies can be several meV off.", "The crystal lies 25 meV per atom above another structure of this formula, one from our own calculations in space group C2/c.", "Spins are opposed in all of the Ru–Ru pairs at 6.08 Å and in none at 7.76 Å. The spins form alternating (001) layers, 2.8 Å apart. With its spins parallel, the net moment is 3.00 μB per formula unit, which counts the spin outside the spheres too.", "This is the lowest state found from five collinear starts. The list's distances and energies, per Ru, are from rougher runs with fewer k-points, on the structure relaxed from parallel spins. With the full k-points, and relaxed only where that promised a gain, this state lies 25 meV per Ru below parallel spins. Relaxing this order promised next to no gain, so its structure is the one to which the parallel start relaxed. The list leaves out the state without moments, which lies at +863.", "The ground state leaves out spin–orbit coupling, which is strong on Ru, and can change or remove the moments, and with them the order and any gap."]}}